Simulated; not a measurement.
{"formula": "Ca5Pd2Au", "space_group": "I4/mcm", "property": "Mössbauer parameters", "of": {"nucleus": "197Au"}, "method": {"name": "r²SCAN", "program": "dft", "known_error": "Those of linear gold(I) were 11 to 38% too small, and those of square-planar gold(III) up to 1.9 mm/s off, most of all where the measured one is near zero."}, "notes": ["Spin–orbit coupling is left out, which can move the gradients at and beside Au. In our tests it moved some heavy elements' by next to nothing, and Bi's in Bi₂Se₃ by over half.", "The line was fitted to shifts from −1.47 to +2.45 mm/s, so one outside that range may be further off."], "structure": {"cell": {"a": 7.674, "c": 14.467}, "sites": [["Ca", "4c", 0, 0, 0], ["Ca", "16l", 0.1705, 0.6705, 0.1404], ["Pd", "8h", 0.3742, 0.8742, 0], ["Au", "4a", 0, 0, 0.25]], "relaxed_in": "r²SCAN", "starting_structure": "a calculated one from the Alexandria database"}, "values": {"sites": {"Au": {"isomer_shift_mm_per_s": null, "quadrupole_splitting_mm_per_s": -1.45, "Vzz_1e21_V_per_m2": -13.7, "asymmetry": 0, "Vzz_axis": "along c (towards a neighbouring Ca)"}}}, "ground_state": {"method": "r²SCAN", "program": "dft", "energy_above_hull_meV_per_atom": 0, "magnetic_order": "none"}, "notes_on_the_results": {"notes": ["The parameters are for atoms at rest. Velocities are for the γ ray of 77.3 keV. The splitting has the sign of eQVzz, for the ground level's tabulated quadrupole moment Q of +547 mb (Stone, IAEA, INDC(NDS)-0833, 2021).", "At Au the isomer shift comes out as +5.93 mm/s.", "By Löwdin's projections in the DFT code, Au's d orbitals hold 9.71 electrons, and dxy + dx²−y² − (dxz + dyz)/2 − dz² is 0.00, with z along the axis of Vzz. These counts move charge from anions to cations, so they compare only between sites with like neighbours, and to about 0.03 electron. A positive imbalance makes Vzz more positive, but uneven p orbitals, which aren't counted, often outweigh it.", "The isomer shift is against a source in Pt, from the density at the nucleus by a straight line that is fitted to the measured shifts of 12 sites. It misses those by nearly a fifth of their range, so the shift isn't given as a value."]}, "run_times": {"this_property": ["r²SCAN single point with electric field gradients (16 atoms, 432 k-points): 65 s on 4 vCPUs (Intel Xeon).", "r²SCAN single point with electric field gradients on a coarser k-mesh as a check (16 atoms, 200 k-points): 39 s on 4 vCPUs (Intel Xeon).", "r²SCAN single point (16 atoms, 200 k-points): 47 s on 4 vCPUs (Intel Xeon).", "Together these used 10 vCPU-minutes."]}}